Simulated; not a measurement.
{"formula": "C13H20N2O", "space_group": "P-1", "property": "point defect", "of": {"defect": "F on O's site"}, "method": {"name": "HSE06 supercell at one k-point, with the atoms held where r²SCAN+rVV10 left them after a search in PBEsol, and corrected for its size", "program": "VASP 6.6.1, with our DFT code for the band gap and the permittivities, and pydefect 0.10.1 for the correction"}, "notes": ["Charges from +1 to −1 were calculated, in a supercell of 216 atoms whose images lie 12.5 Å apart. There, at one mean-value k-point, away from Γ, VASP relaxed eleven defect structures with PBEsol, and then, with r²SCAN+rVV10, the best at each charge that the defect held. A relaxation stops, often at its first step in the second functional, once it is predicted to gain under 4 meV more in the first or 8 meV in the second, and that gain is counted. One that runs out of steps may have up to 50 meV left. The size correction (after Kumagai and Oba) uses a static permittivity of 2.9 to 3.1 by axis.", "Only the nearest neighbours are listed, so longer bonds may be left out.", "The remaining notes are on the crystal's structure and ground state.", "In a crystal of molecules, the gap in r²SCAN+rVV10 was typically 35 to 45% narrower than by G₀W₀ in our tests."], "caution": "Some of these results are doubtful; see the notes after them.", "structure": {"cell": {"a": 6.942, "b": 8.027, "c": 10.861, "alpha": 89.12, "beta": 87.48, "gamma": 67.04}, "sites": [["C", "2i", 0.096, 0.2055, 0.2237], ["C", "2i", 0.1454, 0.7056, 0.7964], ["C", "2i", 0.1772, 0.6053, 0.9201], ["C", "2i", 0.1994, 0.2007, 0.4363], ["C", "2i", 0.2024, 0.3397, 0.2365], ["C", "2i", 0.1994, 0.3736, 0.3754], ["C", "2i", 0.2043, 0.8081, 0.2443], ["C", "2i", 0.2061, 0.9217, 0.3525], ["C", "2i", 0.2297, 0.8514, 0.8047], ["C", "2i", 0.2637, 0.5712, 0.6937], ["C", "2i", 0.2653, 0.9331, 0.9078], ["C", "2i", 0.3328, 0.0709, 0.8671], ["C", "2i", 0.3373, 0.0689, 0.7401], ["H", "2i", 0.0769, 0.8745, 0.183], ["H", "2i", 0.0598, 0.4899, 0.4044], ["H", "2i", 0.081, 0.6926, 0.9946], ["H", "2i", 0.0857, 0.2262, 0.514], ["H", "2i", 0.1252, 0.4639, 0.1849], ["H", "2i", 0.137, 0.4872, 0.9151], ["H", "2i", 0.1672, 0.1151, 0.1456], ["H", "2i", 0.1956, 0.6838, 0.2798], ["H", "2i", 0.2147, 0.4575, 0.6941], ["H", "2i", 0.2409, 0.6332, 0.6024], ["H", "2i", 0.2436, 0.8974, 1.0019], ["H", "2i", 0.2648, 0.9062, 0.6132], ["H", "2i", 0.3412, 0.5585, 0.9439], ["H", "2i", 0.3529, 0.7728, 0.1916], ["H", "2i", 0.3347, 0.3999, 0.4019], ["H", "2i", 0.3535, 0.1162, 0.4694], ["H", "2i", 0.3634, 0.2763, 0.1995], ["H", "2i", 0.3757, 0.1585, 0.9245], ["H", "2i", 0.3833, 0.1483, 0.6731], ["H", "2i", 0.4312, 0.5168, 0.7094], ["O", "2i", 0.2689, 0.8473, 0.4526], ["N", "2i", 0.15, 0.1012, 0.3386], ["N", "2i", 0.2755, 0.9356, 0.7035]], "relaxed_in": "r²SCAN+rVV10", "starting_structure": "a measured one from the Crystallography Open Database"}, "values": {"host_band_gap_eV": 5.29, "stable_charges": [1, 0, -1], "transition_levels": [{"charges": "+1/0", "above_valence_band_eV": 1.9, "below_conduction_band_eV": 3.38}, {"charges": "0/-1", "above_valence_band_eV": 3.57, "below_conduction_band_eV": 1.71}]}, "ground_state": {"method": "r²SCAN+rVV10", "program": "our DFT code", "energy_above_hull_meV_per_atom": 108, "magnetic_order": "none"}, "notes_on_the_results": {"notes": ["VASP then ran HSE06 on three of the defect's structures and on the perfect cell, with the atoms held. Those are the states that were stable in r²SCAN or might become so, and the hybrid hasn't tested any other charge. The valence-band top is the perfect cell's highest level, moved by r²SCAN's step from its k-point to the true top, and the gap of 5.3 eV is HSE06's by our DFT code.", "As the Fermi level rises through the gap, the defect's charge goes from +1 to 0, then −1. (+1/0) lies 1.90 eV above the valence-band top and 3.38 eV below the conduction-band bottom. (0/−1) lies 3.57 eV above the valence-band top and 1.71 eV below the conduction-band bottom.", "Counting from the valence-band top, the study from r²SCAN+rVV10's energies, in the same gap, has (+1/0) at 1.77 eV; (0/−1) at 3.44 eV.", "At a charge of +1, it has 1 C at 1.35 Å, where O had 1 C at 1.24 Å, and 2 H atoms have moved 1.0 Å off their sites. At a charge of 0, with one unpaired electron and 59% of the atoms' spin on one C, it has 1 C at 1.45 Å, where O had 1 C at 1.24 Å, and lies 0.4 Å off the site. At a charge of −1, it has 1 H at 1.35 Å, where O had 1 C at 1.24 Å (of which 1 C is now 2.78 Å away), and lies 1.4 Å off the site.", "HSE06 often makes so wide a gap too narrow, by a few tenths of an eV or, in the widest, by over 2 eV, so levels may lie further from one edge or both than is given, and one just inside the true gap may be missed.", "The remaining notes are on the crystal's structure and ground state.", "Its volume ends 6% smaller than in the measured structure from which it began. The calculation leaves out thermal and zero-point expansion."], "on_the_method": {"known_error": "Twenty donors' levels were 0.13 eV from measured ones on average, but the eight deeper than 0.1 eV were 0.3 off and the worst 1.2."}}, "run_times": {"this_property": ["Our DFT code, r²SCAN single point, 2 runs (72 atoms): 5 s (18 k-points) and 18 s (80 k-points) on 16 vCPUs (AMD EPYC).", "Our DFT code, r²SCAN single point with band energies, 4 runs (72 atoms): from 13 s (18 k-points, bands at 46 k-points) to 25 s (48 k-points, bands at 4 k-points) on 16 vCPUs, summing to 68 s.", "Our DFT code, HSE06 single point with band energies (72 atoms, 12 k-points, bands at 2 k-points): 5.1 min on 16 vCPUs (Intel Xeon).", "Our DFT code, r²SCAN DFPT Γ-point phonons, permittivity and Born charges with their ground state (72 atoms, 18 k-points, further k-points of its own for the field's response): 3.5 min on 16 vCPUs (Intel Xeon).", "pydefect, finite-size charge corrections, 13 runs: 2 to 4 s each on 4 vCPUs, summing to 39 s.", "Its runs, timed or not, include those on the perfect crystal, and the semilocal search for the defect's structures."]}}